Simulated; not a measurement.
{"formula": "Li2Pd3B", "space_group": "P4_332", "property": "sound speeds, the Debye temperature, and rough estimates of the thermal conductivity", "method": {"name": "Christoffel's equation for sound, starting from the crystal as relaxed in AM05", "program": "VASP 6.6.1", "run_in": "AM05", "by_quantity": ["Debye temperature, longitudinal speed of sound, transverse speed of sound: AM05, from the elastic constants"], "in_general": "The elastic constants, from strained cells in the ground state's own method, give the speeds and the Debye temperature. Cahill's model gives the conductivity of a glass, and Slack's formula a rough one for the crystal, with no scattering calculated and the anharmonicity guessed from Poisson's ratio. In our test on 51 measured crystals, with r²SCAN's elastic constants, Slack's was typically off by a factor of 2.6, either way. The ground state's own program gives the stresses. Our own scripts fit the elastic constants to them, and apply the published formulas."}, "caution": "Some of these results are doubtful; see the notes after them.", "structure": {"cell": {"a": 6.728}, "sites": [["Li", "8c", 0.4442, 0.4442, 0.4442], ["Pd", "12d", 0.125, 0.6959, 0.5541], ["B", "4a", 0.125, 0.125, 0.125]], "relaxed_in": "AM05", "starting_structure": "a measured one from the Crystallography Open Database"}, "values": {"longitudinal_sound_speed_of_a_polycrystal_in_km/s": 4.89, "shear_sound_speed_of_a_polycrystal_in_km/s": 2.19, "Debye_mean_of_the_sound_speeds_in_km/s": 2.44, "highest_sound_speed_in_any_direction_in_km/s": 5.2, "lowest_sound_speed_in_any_direction_in_km/s": 1.62, "acoustic_impedance_of_a_polycrystal_in_MRayl": 36.7, "Debye_temperature_from_the_elastic_constants_in_K": 311, "least_lattice_thermal_conductivity_at_300_K_by_Cahill's_model_in_W/(m_K)": 0.85, "lattice_thermal_conductivity_at_300_K_by_Slack's_formula_in_W/(m_K)": null}, "notes_on_the_results": {"notes": ["Sound, from the elastic constants by VASP's AM05: in a polycrystal 4.89 km/s lengthwise and 2.19 in shear, from a bulk modulus of 131 GPa, a shear modulus of 36.0 GPa and a density of 7.50 g/cm³. Its acoustic impedance is 36.7 MRayl.", "The three waves' speeds in km/s are 4.58, 2.68 and 2.68 along a. Over all directions they range from 1.62 to 5.20.", "Debye temperature: 311 K, from a mean speed of 2.44 km/s, which is over the single crystal's directions and weights the slowest waves most.", "Cahill's model gives 0.85 W/(m K) at 300 K for the conductivity that its lattice would have as a glass, which is roughly the least that it could have.", "In AM05 it is a metal, whose electrons carry and scatter heat, so Slack's estimate is left out.", "A strain moves atoms by up to 0.11 Å, so a constant may depend on the strain's size."]}, "run_times": {"this_calculation": ["The learned potential PET-OMat, finite-difference Hessian to precondition DFT's relaxation, 3 runs (24 atoms): 7 to 11 s each on 4 vCPUs, summing to 28 s.", "VASP, AM05 relaxation in a fixed cell for the elastic constants, 3 runs (24 atoms, 9×9×9 k-mesh): from 4.8 min (2 steps) to 87 min (9 steps) on 32 vCPUs, summing to 2.5 h.", "VASP, AM05 single point for the elastic constants (24 atoms, 9×9×9 k-mesh): 3.3 min on 32 vCPUs (AMD EPYC).", "Together these used 83 vCPU-hours."]}}